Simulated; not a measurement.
{"formula": "Na2Ta4O11", "space_group": "R-3c", "property": "point defect", "of": {"defect": "interstitial Na"}, "method": {"name": "r²SCAN supercell at one k-point, searched from several starting structures in PBEsol, corrected for its size, and set against HSE06's band edges", "program": "VASP 6.6.1, with our DFT code for the band edges and the permittivity, and pydefect 0.10.1 for the correction"}, "notes": ["Charges from +1 to −1 were calculated, in a supercell of 102 atoms whose images lie 10.8 Å apart. There, at one mean-value k-point, away from Γ, VASP relaxed seven defect structures with PBEsol, and then, with r²SCAN, the best at each charge that the defect held. A relaxation stops, often at its first step in the second functional, once it is predicted to gain under 4 meV more in the first or 8 meV in the second, and that gain is counted. One that runs out of steps may have up to 50 meV left. The size correction (after Kumagai and Oba) uses a static permittivity of 43 to 75 by axis.", "Only its likeliest places were calculated, so a lower one may have been missed. Only the nearest neighbours are listed, so longer bonds may be left out. In such a compound of Ta, HSE06's gap may be too wide as well as too narrow, and the levels' depths err with it. The edges' error also passes into the formation energies of charged states, and of those with a shallow or localised carrier.", "The remaining notes are on the crystal's structure and ground state.", "In a wide-gap oxide of Ti, V, Nb, Ta, Mo or W, the gap in r²SCAN is typically 0 to 15% below the measured edge of absorption, by our tests.", "With spin–orbit coupling a gap in r²SCAN is usually too narrow, so it needn't be nearer the real one than the gap without."], "caution": "Some of these results are doubtful; see the notes after them.", "values": {"host_band_gap_eV": 5.01, "stable_charges": [1], "further_charges_may_be_stable": true, "transition_levels": [], "formation_energy_with_fermi_level_at_valence_band_top_eV": {"+1": -2.15}, "formation_energy_with_fermi_level_in_mid_gap_eV": 0.36, "growth_for_these_energies": {"favours_the_defect": "most", "chemical_potentials_from_elements_at_0_K_eV": {"Na": -1.47}, "in_equilibrium_with": ["solid NaTaO₃ from the Materials Project", "solid NaTa₃O₆ from our own calculations"]}, "opposite_growth": {"chemical_potentials_from_elements_at_0_K_eV": {"Na": -3.23}, "in_equilibrium_with": ["O₂ gas at 1000 K and 1 bar", "solid NaTa₃O₈ (structure by analogy)"], "adds_to_formation_energy_eV": 1.77}}, "structure": {"cell": {"a": 6.212, "c": 36.685}, "sites": [["Na", "12c", 0, 0, 0.1655], ["Ta", "6b", 0, 0, 0], ["Ta", "18e", 0.3633, 0, 0.25], ["O", "12c", 0, 0, 0.0939], ["O", "18e", 0.752, 0, 0.25], ["O", "36f", 0.0319, 0.2775, 0.5307]], "relaxed_in": "r²SCAN", "starting_structure": "a measured one from the Crystallography Open Database"}, "ground_state": {"method": "r²SCAN", "program": "our DFT code", "energy_above_hull_meV_per_atom": 0, "magnetic_order": "none"}, "notes_on_the_results": {"notes": ["Aligned by the mean electrostatic potential, HSE06's valence-band top lies 0.71 eV below r²SCAN's, and its conduction-band bottom 0.31 eV above r²SCAN's, whose gap is 3.99 eV with the supercell's settings. These values leave out spin–orbit coupling, which narrows the ground state's gap by 0.13 eV. Unless it is said below, a deep level stays put while those edges move, so its depth changes by that edge's shift.", "At a charge of +1, it has 5 O at 2.15 to 2.30 Å and 1 Na at 2.54 Å. At a charge of −1, it has 5 O at 2.11 to 2.30 Å and 1 Na at 2.54 Å, and one Na atom has moved 0.8 Å away from it.", "From its element at 0 K, whatever else that would form, it costs 1.47 eV less.", "The following capture's numbers are only for information, and aren't settled, since the energy of one of its two charges isn't. At a charge of 0 the defect can capture a hole from the valence-band top, which frees 4.70 eV. The atoms then move, by 1.3 amu^½ Å in mass-weighted distance, and give 0.56 eV to phonons, so the emission peaks at 4.14 eV. Of that relaxation, 0.30 eV is the correction for the cell's size, mostly for the ions' polarisation beyond it. The motion and its forces are only those within the cell. By the forces that set off that motion, the phonons' mean energy is 85 meV, and so the Huang–Rhys factor is 6.6. That makes the band 0.51 eV wide at half its height in the cold, and 0.53 eV at 300 K. The two states' parabolas cross 7.7 eV up, which is the classical barrier to capture without light. Any error in HSE06's gap passes into these energies. This capture is at the level (+1/0), 4.70 eV above the valence-band top and 0.31 eV below the conduction-band bottom. That isn't among the levels above, since the state at a charge of 0 misses being stable by 0.11 eV where it comes nearest. In that state the electron traps itself. 50% of its orbital is on one Ta, with 17% in all on two more Ta nearby. The first Ta's 7 bonds to O, of 1.92 to 2.29 Å, change by between −0.01 and +0.05 Å.", "At a charge of −1 the defect has more electrons than its kind usually holds. The extra electrons may be trapped on the host's atoms beside it, and no run shows whether they would be lower if trapped far away.", "At a charge of −1, but for the move of the conduction-band bottom to HSE06's, electrons are bound hardly more deeply than in the perfect crystal, if at all, and may lie on the host. So that charge isn't counted. Whether a charge more negative than +1 is stable isn't known, since that turns on an energy that this method can't give.", "These numbers aren't settled, and are only for information. With the Fermi level at the valence-band top, the formation energy came out at 2.55 eV at a charge of 0 and 7.03 eV at −1. Counted from the valence-band top, the runs put the level (+1/−1) at 4.59 eV.", "O₂ is taken as no richer than at 1000 K and 1 bar, and all else is at 0 K. With the Fermi level less than 2.15 eV above the valence-band top its energy is below zero, so it would form until it had pushed the Fermi level back.", "The remaining notes are on the crystal's structure and ground state.", "The ground state's band edges weren't searched for again with spin–orbit coupling, so its gap with that may be too wide."], "on_the_method": {"known_error": "This sort of defect wasn't checked systematically, but donors' levels deeper than 0.1 eV were 0.4 eV from measured ones on average, and anion vacancies' 0.6 eV; formation energies were 0.5 eV off for Schottky and Frenkel pairs, nearly all in halides, and a like calculation of neutral oxygen vacancies was 0.8 eV off."}}, "run_times": {"this_property": ["Our DFT code, r²SCAN single point (34 atoms, 32 k-points): 26 s on 4 vCPUs (Intel Xeon).", "Our DFT code, HSE06 single point (34 atoms, 16 k-points): 34 s on 16 vCPUs (AMD EPYC).", "Our DFT code, r²SCAN single point with band energies (34 atoms, 50 k-points, bands at 4 k-points): 13 s on 4 vCPUs (AMD EPYC).", "Our DFT code, r²SCAN DFPT Γ-point phonons, permittivity and Born charges with their ground state (34 atoms, 32 k-points, further k-points of its own for the field's response): 93 s on 16 vCPUs (AMD EPYC).", "pydefect, finite-size charge corrections, 14 runs: 2 to 3 s each on 4 vCPUs, summing to 30 s.", "Its runs, timed or not, include those on the perfect crystal, and any on an element, but not those behind its hull of competing phases."]}}